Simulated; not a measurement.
{"formula": "Sc2NiPt9", "space_group": "P4/mmm", "property": "magnetocrystalline anisotropy and orbital moments", "method": {"name": "r²SCAN with spin–orbit coupling, by second variation with a local stand-in for r²SCAN's exchange–correlation kernel in the spins' response", "program": "dft", "known_error": "On 20 ferromagnetic metals in our tests, given their measured structures and orders, it had the measured easy direction for 15 and the anisotropy constant within a factor of two for 10, but another order can reverse its sign."}, "notes": ["In the calculated order, spins are opposed in half of the Ni–Ni pairs at 3.94 Å and in all at 5.57 Å. The real crystal's pattern can be another.", "Orbital moments are means over a site's atoms, within atomic spheres, in second variation, and positive where parallel to the atom's spin.", "The finest k-mesh has 1,200 points, with 200 empty bands and a smearing of 0.1 eV.", "The anisotropy is for 0 K, and includes the dipolar energy. We haven't tested the orbital moments against measurements.", "The remaining notes are on the crystal's structure and ground state.", "r²SCAN can give a metal moments that are too large, or that the real one lacks, and can choose the wrong order."], "caution": "Some of these results are doubtful; see the notes after them.", "structure": {"cell": {"a": 3.939, "c": 11.845}, "sites": [["Sc", "2g", 0, 0, 0.3289], ["Ni", "1a", 0, 0, 0], ["Pt", "1c", 0.5, 0.5, 0], ["Pt", "2e", 0, 0.5, 0.5], ["Pt", "2h", 0.5, 0.5, 0.3311], ["Pt", "4i", 0, 0.5, 0.1614]], "relaxed_in": "r²SCAN", "starting_structure": "a calculated one from the Alexandria database"}, "values": {"anisotropy_constant_MJ_per_m3": 0.2, "anisotropy_energy_meV_per_magnetic_atom": 0.23, "easy_axis": "b", "hard_axis": "a", "direction_is_clear_of_the_k_point_error": true, "orbital_moments_μB": {"spins along b": {"Ni": 0.043}, "spins along c": {"Ni": 0.063}}}, "ground_state": {"method": "r²SCAN", "program": "dft", "energy_above_hull_meV_per_atom": 19, "magnetic_order": "antiferromagnetic"}, "notes_on_the_results": {"notes": ["Spin–orbit coupling is added to the collinear state by second variation. In r²SCAN the spin moments within atomic spheres are Ni ±1.26 μB.", "The easiest direction is b. Spins along c cost 0.230 meV per magnetic atom more, and along a, the hardest, 0.284. The barrier between the first two is K = 0.201 MJ/m³, to within about 0.033 from the k-points and their smearing. The order has less symmetry than the crystal, and this is for the domain whose spins are reversed by the shortest step along b and kept by that along a.", "In meV per magnetic atom, the energy along c less that along b is made of +0.237 from spin–orbit coupling in second variation and −0.006 from the dipolar fields of every atom's moment (without a sample's shape). Half the change in each element's spin–orbit energy is Sc +0.002, Ni +0.084, Pt +0.073. That splits what two elements cause together equally between them, and would add up to the first part if second order were exact.", "The DFT code's own check of how the spins respond is poor here, so second variation may be far off a self-consistent result."]}, "run_times": {"this_property": ["r²SCAN single point with force-theorem magnetic anisotropy, 2 runs (24 atoms, 150 k-points, spin-polarised): 3.3 min and 7.8 min (1,200-point k-mesh for the non-self-consistent bands) on 16 vCPUs (AMD EPYC).", "pymatgen, Ewald sums of magnetic dipoles: 1 s on 4 vCPUs (Intel Xeon).", "Together these used 2.9 vCPU-hours."]}}